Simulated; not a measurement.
{"step": "Al(CH3CH(CH2)CH3)2F* → Al(CH3CH(CH2)CH3)2* + F*", "abbreviations": {"CH3CH(CH2)CH3": "isobutyl, C4H9"}, "face": "Ni₂Al₃(10-11)", "about": "Part of a network of reactions for the thermal atomic layer deposition of Ni2Al3 on itself. The slab was cut from the crystal at rev-vdW-DF2's lattice (a = 4.023, c = 4.895 Å), and is 8.5 Å thick, with its lowest 56% of atoms held and Al outermost. In rev-vdW-DF2 it had the lowest surface energy of 27 endings of 9 low-index faces that aren't polar, each in its smallest cell, at chemical potentials midway between those of the film's equilibria with its two neighbouring solids. In rev-vdW-DF2's tests of this slab with Cl, CO and an adatom, a finer k-mesh than the energies' moved an energy of adsorption by up to 0.01 eV (0.9%), a wider cell (where the site was the same) by 0.01 eV (0.9%), and more held layers by 0.04 eV (2.9%), where the percentages are of those energies' mean size.", "method": "Plane-wave PAW DFT in our DFT code. rev-vdW-DF2 made the structures and vibrations, from starts that learned potentials proposed, and r²SCAN+rVV10, optB88-vdW and RPBE are single points on those structures. optB88-vdW is close kin to rev-vdW-DF2, so their agreement shows little, and RPBE has no dispersion, so it binds large fragments too weakly. A star marks what is adsorbed. Each fragment is alone in its cell on a clean face, where a film that grows is crowded and rough. Energies are electronic, with no zero-point energy unless they say so. The slab is Al96Ni48, with its lowest 80 atoms held, in a cell of 1.93 nm² by 27.5 Å, with a dipole correction. Its k-mesh is 2×2 shifted for structures and 3×3 for energies, which are extrapolated from a Gaussian smearing of 0.2 eV. Each energy had a search for lower electronic states. rev-vdW-DF2's also tested for a magnet, and the other methods have spin only where it found one. Wavenumbers are with the slab held still, so by the reduced mass the stretch of a bond to one of its atoms is too low, by up to about half where that atom is much the lighter. Reactants and products are each at their lowest found, and apart, from runs that aren't among those timed here. Free molecules and solids were relaxed in rev-vdW-DF2 too, in cells and meshes of their own, and each method has one cutoff for them and the slab. Atoms count as bonded within 1.22 times the sum of their covalent radii plus 0.1 Å, and hollows of different stacking aren't told apart.", "search": "The learned potential PET-MAD began 18 scans and 40 guesses with the bonds half made, and refined the lowest, which it also tried at 24 other places. Another learned potential climbed from 32 copies of the lowest tops. DFT tried 5 of the lowest paths, and a lower one may exist. Moves between sites and conformers are taken to be faster than the step. One calculator jumped between all these structures, which is the likely cause of any warning on its trajectory's energy.", "known_errors": ["Against 15 barriers of small molecules on Ru, Rh, Ir and NiAl, derived from measurements (three are those of functionals that match molecular beams, one of them RPBE), the mean absolute error was 0.41 eV (46% of the mean size) in rev-vdW-DF2, 0.50 (55%) in r²SCAN+rVV10, 0.35 (39%) in optB88-vdW and 0.16 (18%) in RPBE. On average rev-vdW-DF2 put the 7 from the gas 0.56 eV (77%) too low, the 5 splittings on the surface 0.29 eV (31%) too low and the 3 recombinations 0.28 eV (22%) too high. In rev-vdW-DF2, 29 differences between them of over 0.2 eV (0.87 on average) were 58% off, and 86% had the right sign. So rev-vdW-DF2 missed our pass mark (0.2 eV and 25%, with differences under 50% off and 85% right in sign). RPBE met it. Trends between faces are barely tested. No measured case had a halogen, a precursor or a large ligand, or was on Mo or a silicide.", "In all 26 whole reactions that were checked against tabulated enthalpies (of metal halides, carbonyls and RuO₄), all four methods put the way from the gaseous precursor to the film too far uphill, by a mean 1.6 to 1.9 eV a molecule (47% to 57% of the mean size). Their spread doesn't show this error, and how it's shared among the steps is unknown.", "A random 162 steps were searched again on PET-MAD alone, about three times as hard and from another seed. In rev-vdW-DF2 its top was over 0.1 eV lower (about 14% of a typical barrier) in 24, and that much higher in 11. Only 10 of the lower ones were converged saddles that lead to the products, and those were at most 0.5 eV lower.", "As a test of the program alone, VASP made r²SCAN+rVV10 single points on the same structures for 1099 steps of smaller fragments without spin. Its barriers differed from our DFT code's by a mean 0.004 eV (0.6% of their mean size), and by at most 0.03."], "outcome": "The top is a saddle that was converged on DFT's forces, with a negative curvature along its mode. DFT relaxations from its two sides gave the structures before and after it. Those could stop at 0.05 eV/Å, so either may be a shelf and no true minimum.", "top_above_the_reactants_eV": {"rev-vdW-DF2": 0.62, "r²SCAN+rVV10": 0.68, "optB88-vdW": 0.64, "RPBE": 0.62, "range": "0.06 eV, 9% of their mean size (0.06 eV without RPBE)"}, "top_above_the_free_molecule_eV": {"rev-vdW-DF2": -1.53, "r²SCAN+rVV10": -1.61, "optB88-vdW": -1.68, "RPBE": -0.22, "range": "1.46 eV, 116% of their mean size (0.15 eV without RPBE)", "signs": "agree"}, "reaction_energy_eV": {"rev-vdW-DF2": 0.16, "r²SCAN+rVV10": 0.09, "optB88-vdW": 0.26, "RPBE": 0.14, "range": "0.17 eV, 105% of their mean size (0.17 eV without RPBE)", "signs": "agree"}, "rates": {"about": "By transition-state theory, at kT/h over the highest in free energy of the top and the two sides, with no tunnelling, diffusion or count of equivalent paths. Where two fragments meet, a constant is per site, and is to be multiplied by both coverages. The adsorbate's atoms vibrate harmonically on a rigid slab, with imaginary modes and those under 50 cm⁻¹ raised to that, which understates the entropy of what is loosely bound.", "°C": [200, 300, 400], "forward": {"rev-vdW-DF2_zero_point_change_to_the_top_eV": -0.03, "rev-vdW-DF2_prefactor_over_the_top_at_300_°C_per_s": "9.7e+12", "log10_rate_constant_per_s": {"rev-vdW-DF2": [6.7, 7.8, 8.6], "r²SCAN+rVV10": [6.0, 7.3, 8.2], "optB88-vdW": [6.5, 7.6, 8.5], "RPBE": [6.7, 7.8, 8.6], "range": [0.7, 0.5, 0.4], "range_without_RPBE": [0.7, 0.5, 0.4]}}, "backward": {"rev-vdW-DF2_zero_point_change_to_the_top_eV": -0.03, "rev-vdW-DF2_prefactor_over_the_top_at_300_°C_per_s": "6.4e+12", "log10_rate_constant_per_s": {"rev-vdW-DF2": [8.2, 9.0, 9.6], "r²SCAN+rVV10": [6.7, 7.8, 8.6], "optB88-vdW": [9.1, 9.7, 10.2], "RPBE": [8.0, 8.8, 9.4], "range": [2.4, 1.9, 1.6], "range_without_RPBE": [2.4, 1.9, 1.6]}}, "from_the_gas": {"about": "Of an ideal gas that is trapped at every collision, and then either leaves or takes this step, on 15 sites a nm².", "collisions_per_site_and_s_at_10_Pa": [6400.0, 5800.0, 5300.0], "log10_chance_per_collision": {"rev-vdW-DF2": [0.0, 0.0, 0.0], "r²SCAN+rVV10": [0.0, 0.0, 0.0], "optB88-vdW": [0.0, 0.0, 0.0], "RPBE": [-3.4, -3.7, -4.0], "range": [3.4, 3.7, 4.0], "range_without_RPBE": [0.0, 0.0, 0.0]}}}, "in_rev-vdW-DF2": {"apart": {"Al(CH3CH(CH2)CH3)2F*": "Al to 1 Al; F to 1 Al", "Al(CH3CH(CH2)CH3)2*": "Al to 4 Al; C to 1 Al", "F*": "F to 2 Al"}, "along_the_path": {"before": {"eV_against_the_top_on_the_structures_mesh": -0.53, "parting_Al1–F28_Å": 1.89, "bonded": "Al to 2 Al; F to 1 Al"}, "top": {"eV_against_the_top_on_the_structures_mesh": 0.0, "parting_Al1–F28_Å": 3.46, "bonded": "Al to 1 Al; F to 1 Al"}, "after": {"eV_against_the_top_on_the_structures_mesh": -0.3, "parting_Al1–F28_Å": 4.62, "bonded": "Al to 4 Al; F to 1 Al"}}, "at_the_top": {"bonds_to_the_slab_Å": {"Al1–Al(s)": [2.6], "F28–Al(s)": [1.71]}, "own_bonds_Å": {"Al1–C2": 2.0, "C2–C5": 1.53, "C5–C7": 1.53, "C5–C11": 1.53, "Al1–C15": 2.0, "C15–C18": 1.53, "C18–C20": 1.53, "C18–C24": 1.53}, "bader_charge_e": "not given, as its basins were doubtful", "work_function_eV": {"clean": 3.88, "with_it": 3.86}, "largest_move_of_a_slab_atom_Å": 0.39, "wavenumbers_cm-1": "30i 36 44 53 65 68 77 85 91 99 124 128 157 180 206 236 241 261 269 319 342 369 380 422 435 528 547 608 610 633 806 806 875 877 933 937 939 941 985 992 1038 1038 1119 1123 1152 1156 1163 1173 1234 1245 1252 1262 1339 1343 1358 1362 1382 1385 1423 1428 1430 1431 1441 1444 1446 1453 2546 2567 2875 2882 2895 2909 2915 2920 2926 2929 2958 2972 2975 2979 2980 2989 2997 2997", "structure_Å": "Al1 0.00 0.00 2.58; C2 -1.65 -0.51 3.60; H3 -1.63 -1.61 3.61; H4 -1.50 -0.19 4.65; C5 -3.02 -0.02 3.12; H6 -3.05 -0.10 1.99; C7 -3.24 1.46 3.44; H8 -3.26 1.61 4.53; H9 -4.20 1.82 3.04; H10 -2.44 2.10 3.03; C11 -4.17 -0.88 3.62; H12 -4.04 -1.93 3.32; H13 -4.23 -0.84 4.72; H14 -5.14 -0.53 3.22; C15 1.56 0.51 3.72; H16 1.46 0.04 4.71; H17 1.37 1.59 3.87; C18 2.98 0.29 3.19; H19 2.98 0.56 2.09; C20 4.02 1.22 3.83; H21 3.74 2.28 3.69; H22 4.09 1.03 4.91; H23 5.02 1.06 3.39; C24 3.40 -1.17 3.29; H25 2.68 -1.83 2.77; H26 3.42 -1.49 4.35; H27 4.40 -1.34 2.87; F28 -0.74 3.32 1.95; Al(s) 0.05 0.48 0.03; Al(s) -0.54 3.21 0.25"}}, "notes": ["Whatever has over nine atoms other than H is in a wider cell than the rest. Each energy is taken against its own cell's clean slab.", "No barrier was sought between the gas and its adsorbed state."], "run_times": ["a search for a fragment's poses with the learned potential PET-MAD (172 atoms): 1,600 s on 16 vCPUs (AMD EPYC).", "a search for a step's saddles with the learned potential PET-MAD (172 atoms): 1,722 s on 16 vCPUs (AMD EPYC).", "rev-vdW-DF2 search for a saddle and its ends in our DFT code, with the learned potential PET-MAD choosing the steps, 2 runs (172 atoms): 1,008 to 3,117 s each on 16 vCPUs (AMD EPYC, Intel Xeon).", "rev-vdW-DF2 relaxation of a slab in our DFT code (144 atoms): 128 s on 16 vCPUs (Intel Xeon).", "rev-vdW-DF2 single point on a slab in our DFT code, with a search for lower electronic states, 2 runs (144 atoms): 99 to 707 s each on 16 vCPUs (AMD EPYC, Intel Xeon).", "r²SCAN+rVV10 single point on a slab in our DFT code, with a search for lower electronic states, 2 runs (144 to 172 atoms): 380 to 1,034 s each on 16 vCPUs (Intel Xeon).", "optB88-vdW single point on a slab in our DFT code, with a search for lower electronic states, 2 runs (144 to 172 atoms): 102 to 116 s each on 16 vCPUs (AMD EPYC).", "RPBE single point on a slab in our DFT code, with a search for lower electronic states, 2 runs (144 to 172 atoms): 76 to 101 s each on 16 vCPUs (AMD EPYC).", "searches for saddles and their ends with a learned potential, and not DFT (172 atoms): 19 s on one shared H100.", "a run of our DFT code that needed more memory (172 atoms): 309 s on 16 vCPUs (AMD EPYC).", "rev-vdW-DF2 single point on a slab in our DFT code, with a search for lower electronic states (172 atoms): 325 s on 32 vCPUs (AMD EPYC).", "rev-vdW-DF2 force constants of an adsorbate by finite differences in our DFT code, 5 runs (172 atoms): 1,205 to 3,660 s each on 16 vCPUs (AMD EPYC, Intel Xeon)."]}